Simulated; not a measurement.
{"formula": "Ga27As25N2", "space_group": "P1", "property": "refractive index and optical absorption", "method": {"name": "r²SCAN by independent particles, moved to HSE06's gap, without excitons, local fields, phonons or spin–orbit coupling", "program": "dft", "known_error": "In our tests on 54 crystals with direct gaps over 1.2 eV, it missed the refractive index measured below the gap by 3% on average, while Abbe numbers were about a quarter too high, and absorption near the edge was often only half the measured."}, "caution": "Some of these results are doubtful; see the notes after them.", "structure": {"cell": {"a": 6.827, "b": 11.843, "c": 16.241, "alpha": 108.83, "beta": 94.22, "gamma": 106.66}, "sites": [["Ga", "1a", 0, 0, 0], ["Ga", "1a", 0.005, 0.7771, 0.5766], ["Ga", "1a", 0.0441, 0.2537, 0.4523], ["Ga", "1a", 0.0699, 0.5144, 0.889], ["Ga", "1a", 0.1243, 0.7805, 0.3456], ["Ga", "1a", 0.1499, 0.0234, 0.7582], ["Ga", "1a", 0.1917, 0.2962, 0.2286], ["Ga", "1a", 0.2126, 0.5562, 0.6735], ["Ga", "1a", 0.2591, 0.812, 0.1152], ["Ga", "1a", 0.3182, 0.0823, 0.5838], ["Ga", "1a", 0.3308, 0.3274, 0.9962], ["Ga", "1a", 0.3931, 0.5933, 0.4576], ["Ga", "1a", 0.4009, 0.8521, 0.8919], ["Ga", "1a", 0.4479, 0.1089, 0.3432], ["Ga", "1a", 0.4815, 0.3498, 0.7583], ["Ga", "1a", 0.505, 0.9001, 0.6687], ["Ga", "1a", 0.5244, 0.6267, 0.2271], ["Ga", "1a", 0.5962, 0.1507, 0.1204], ["Ga", "1a", 0.6149, 0.3805, 0.5745], ["Ga", "1a", 0.6612, 0.6576, 0.997], ["Ga", "1a", 0.7141, 0.9264, 0.4518], ["Ga", "1a", 0.7398, 0.1815, 0.8907], ["Ga", "1a", 0.7899, 0.4508, 0.3529], ["Ga", "1a", 0.8084, 0.7045, 0.7774], ["Ga", "1a", 0.8335, 0.2269, 0.6674], ["Ga", "1a", 0.8549, 0.9579, 0.2239], ["Ga", "1a", 0.9289, 0.4808, 0.1194], ["As", "1a", 0.0148, 0.3787, 0.9766], ["As", "1a", 0.0763, 0.6492, 0.4355], ["As", "1a", 0.0883, 0.9002, 0.8571], ["As", "1a", 0.1325, 0.1536, 0.3103], ["As", "1a", 0.1541, 0.406, 0.748], ["As", "1a", 0.2092, 0.6773, 0.203], ["As", "1a", 0.2795, 0.1946, 0.0863], ["As", "1a", 0.3216, 0.4477, 0.5386], ["As", "1a", 0.3472, 0.7101, 0.9742], ["As", "1a", 0.3971, 0.9792, 0.4354], ["As", "1a", 0.4203, 0.222, 0.8521], ["As", "1a", 0.4722, 0.4912, 0.3146], ["As", "1a", 0.4891, 0.755, 0.7508], ["As", "1a", 0.5375, 0.0068, 0.2018], ["As", "1a", 0.6102, 0.5227, 0.0847], ["As", "1a", 0.6573, 0.7968, 0.542], ["As", "1a", 0.6817, 0.0472, 0.9783], ["As", "1a", 0.7248, 0.3015, 0.4318], ["As", "1a", 0.7456, 0.5539, 0.8536], ["As", "1a", 0.8043, 0.8224, 0.3113], ["As", "1a", 0.819, 0.0811, 0.747], ["As", "1a", 0.8753, 0.3468, 0.2084], ["As", "1a", 0.8992, 0.5998, 0.6399], ["As", "1a", 0.942, 0.8552, 0.0813], ["As", "1a", 0.9883, 0.1222, 0.5424], ["N", "1a", 0.2452, 0.9448, 0.6452], ["N", "1a", 0.5618, 0.2589, 0.6445]], "relaxed_in": "r²SCAN", "starting_structure": "a calculated one from the Open Quantum Materials Database"}, "values": {"refractive_index_at_long_wavelengths": 3.32, "electronic_permittivity": 11.0, "refractive_index_at_589_nm": 3.73, "refractive_index_at_589_nm_by_polarisation": {"at 23° from c": 3.62, "at 28° from a": 3.72, "at 40° from b": 3.83}, "birefringence_at_long_wavelengths": 0.022, "birefringence_at_589_nm": 0.209, "abbe_number": null, "onset_of_direct_absorption_at_1_per_μm_eV": 0.98, "onset_above_band_gap_eV": 0.13, "onset_of_direct_absorption_at_10_per_μm_eV": 2.34, "direct_absorption_at_589_nm_per_μm": 5.4, "efficiency_of_an_ideal_solar_cell_0.5_μm_thick_by_direct_absorption_percent": 25.1}, "ground_state": {"method": "r²SCAN", "program": "dft", "energy_above_hull_meV_per_atom": 58, "magnetic_order": "none"}, "notes_on_the_results": {"notes": ["Every transition is moved up by 0.38 eV, which makes the least direct gap 0.85 eV, as in HSE06. That is also its band gap. The calculated cell is nearly 27 copies of a smaller one, whose bands it folds together, so the least direct gap here may be an indirect gap of that smaller cell.", "The transition across r²SCAN's least direct gap, at Γ in this cell's folded zone, is allowed: its Kane energy 2|p|²/m is 3.17 eV, as a mean over polarisations. Another strong transition lies only 0.11 eV higher, and isn't counted.", "Some polarisation reaches 1 per μm at 0.90 eV, and at 1.02 eV all of them do, a spread of 0.12 eV. The first polarisation lies at 47° from b and the last nearly perpendicular to the ab plane, 90° apart.", "Up to 8 eV, the mean ε₂, smoothed by 0.1 eV, has a peak of 24 at 5.0 eV.", "Light of 589 nm lies above the direct gap, so the index there is the real part of a complex one, which we haven't tested and which can change fast with the wavelength. The mean index rises by 0.3748 from 656 to 486 nm, for an Abbe number of 7.3, which doesn't count, since the crystal absorbs at or near those wavelengths.", "Sunlight (AM1.5G) offers 52.4 mA/cm² above the band gap of 0.85 eV, of which a film 500 nm thick on a mirror, with no reflection at its front, absorbs 48.6. With only the radiative loss of a perfect absorber with that gap, a film's efficiency would be 25.1%.", "Spin–orbit coupling, which is left out, narrows the band gap by 0.07 eV, and may move the onsets by as much.", "The onsets share the error of HSE06's gap. In our tests on 27 semiconductors to which it gave under 1 eV, HSE06 missed the measured gap by 0.2 eV on average.", "The remaining notes are on the crystal's structure and ground state.", "In r²SCAN, a gap as narrow as this crystal's is often half the real one, or less."]}, "run_times": {"this_property": ["HSE06 single point with band energies (54 atoms, 6 k-points, bands at 2 k-points): 1.9 min on 32 vCPUs (AMD EPYC).", "r²SCAN single point with independent-particle optics (54 atoms, 30 k-points, 587 bands, k·p interpolation between the k-points): 4.4 min on 16 vCPUs (AMD EPYC).", "r²SCAN single point with independent-particle optics (54 atoms, 30 k-points, 1 k-point for the optics, 65 empty bands): 3.0 min on 16 vCPUs (AMD EPYC).", "Together these used 3.0 vCPU-hours."]}}